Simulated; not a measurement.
{"formula": "WFeRuZn", "space_group": "F-43m", "property": "altermagnetism and spin splitting", "method": {"name": "r²SCAN", "program": "dft", "known_error": "Its classing of a given order agreed with a second analysis for all 137 antiferromagnets in our tests, so it is as sure as the calculated order and structure."}, "notes": ["The values leave out spin–orbit coupling.", "The remaining notes are on the crystal's structure and ground state.", "r²SCAN puts the magnetic metals Cr, Fe and Co too low in energy beside many of their compounds, so one that has been made can seem unstable, most of all where that element is among its competing phases.", "r²SCAN can give a metal moments that are too large, or that the real one lacks, and can choose the wrong order."], "caution": "The crystal's structure or ground state is in some doubt; see the notes after the results.", "structure": {"cell": {"a": 6.007}, "sites": [["W", "4a", 0, 0, 0], ["Fe", "4c", 0.25, 0.25, 0.25], ["Ru", "4d", 0.75, 0.75, 0.75], ["Zn", "4b", 0.5, 0.5, 0.5]], "relaxed_in": "r²SCAN", "starting_structure": "a calculated one from the Open Quantum Materials Database"}, "values": {"is_altermagnet": false, "largest_spin_moment_within_a_sphere_μB": 2.32}, "ground_state": {"method": "r²SCAN", "program": "dft", "energy_above_hull_meV_per_atom": 150, "magnetic_order": "antiferromagnetic"}, "notes_on_the_results": {"notes": ["In the calculated order, spins are opposed in 2/3 of the Fe–Fe pairs at 4.25 Å and in none at 6.01 Å. The real crystal's pattern can be another.", "It isn't an altermagnet, since a translation takes one spin's atoms to the other's, which makes the two spins' bands the same at every k-point. None of the orders that were searched is one.", "The remaining notes are on the crystal's structure and ground state.", "In its magnetic order, a distortion strains the crystal by up to 0.6%, which is averaged out in the structure that is given."]}}